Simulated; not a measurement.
{"formula": "YSiO2N", "space_group": "C2/c", "property": "elastic stiffness", "method": {"name": "r²SCAN, from the stresses under strains of about 1% with the atoms relaxed, at 0 K", "program": "dft", "known_error": "In our tests of r²SCAN on semiconductors and insulators without moments, the bulk modulus was typically 6% from the measured one (167 crystals), and the shear modulus 4%, mostly too high (57)."}, "notes": ["The constants are the independent ones, in Voigt's notation, with x along a and y in the plane of a and b.", "The first three moduli are a polycrystal's, as Hill's means of Reuss's and Voigt's bounds, and they give the sound speeds and the Debye temperature. The hydrostatic bulk modulus is a single crystal's, in the limit of zero pressure. The minimum conductivity is Cahill's estimate of what vibrations alone would carry in the same solid fully disordered, at high temperature, and isn't the crystal's.", "An elastically stable crystal can still have unstable vibrations.", "The remaining notes are on the crystal's structure and ground state.", "The gap in r²SCAN is typically 20 to 30% too narrow, by our tests."], "values": {"bulk_modulus_GPa": 126, "shear_modulus_GPa": 68.8, "young_modulus_GPa": 175, "poisson_ratio": 0.27, "elastically_stable": true, "elastic_constants_GPa": {"C11": 178, "C12": 52.5, "C13": 116, "C22": 186, "C23": 120, "C33": 279, "C44": 88.3, "C55": 104, "C66": 54.7, "C15": 11.5, "C25": 12.1, "C35": -6.8, "C46": 4.3}, "density_g_per_cm3": 4.17, "hydrostatic_bulk_modulus_GPa": 116, "bulk_modulus_bounds_GPa": [116, 135], "shear_modulus_bounds_GPa": [64.7, 73.0], "universal_anisotropy_index": 0.81, "bulk_over_shear_modulus": 1.82, "young_moduli_along_x_y_z_GPa": [128, 132, 158], "linear_compressibilities_along_x_y_z_per_TPa": [4.51, 4.27, -0.14], "longitudinal_sound_speed_km_per_s": 7.22, "transverse_sound_speed_km_per_s": 4.07, "mean_sound_speed_km_per_s": 4.52, "debye_temperature_K": 573, "minimum_lattice_thermal_conductivity_W_per_m_K": 1.5}, "structure": {"cell": {"a": 7.03, "b": 12.197, "c": 18.19, "beta": 90.86}, "sites": [["Y", "4a", 0, 0, 0], ["Y", "4e", 0, 0.0084, 0.25], ["Y", "4e", 0, 0.3186, 0.25], ["Y", "4e", 0, 0.6551, 0.25], ["Y", "8f", 0.0196, 0.3344, 0.5006], ["Si", "8f", 0.0798, 0.1722, 0.6288], ["Si", "8f", 0.205, 0.2106, 0.1211], ["Si", "8f", 0.2161, 0.4562, 0.125], ["O", "8f", 0.1383, 0.1535, 0.1982], ["O", "8f", 0.1435, 0.1555, 0.042], ["O", "8f", 0.1641, 0.4841, 0.7028], ["O", "8f", 0.1663, 0.483, 0.5465], ["O", "8f", 0.1942, 0.1769, 0.708], ["O", "8f", 0.1966, 0.175, 0.5516], ["N", "8f", 0.0421, 0.0524, 0.8732], ["N", "8f", 0.0538, 0.2888, 0.8746], ["N", "8f", 0.0966, 0.3355, 0.123]], "relaxed_in": "r²SCAN", "starting_structure": "a measured one from the Crystallography Open Database"}, "ground_state": {"method": "r²SCAN", "program": "dft", "energy_above_hull_meV_per_atom": 0, "magnetic_order": "none"}, "run_times": {"this_property": ["r²SCAN relaxation in a fixed cell for the elastic constants, 9 runs (60 atoms, 30 k-points): from 12 s (1 step) to 2.0 min (7 steps) on 16 vCPUs, summing to 9.9 min."]}}